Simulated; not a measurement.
{"formula": "V6Zn", "space_group": "R-3", "property": "relaxed structure and formation energy", "method": {"name": "r²SCAN", "program": "dft", "known_error": "On magnetic metals in our tests, it missed measured formation enthalpies by 0.08 eV per atom and volumes by 2% on average. Its competing phases and elements may have used one too. Put on one zero, their energies agreed within 0.13 meV per atom in nine of ten, but about one magnetic run in fifty ended in another state."}, "notes": ["A learned potential took the relaxation's first steps, and DFT finished it. No distortion of lower symmetry was looked for, except any that an order of spins or orbitals brings, so the crystal may be unstable against one.", "The hull is built from a list of measured and predicted phases of these elements, in the same method. Most of those were relaxed by a learned potential and then loosely by DFT, which in a few left the potential's cell as it was.", "In our tests the cohesive energies of 22 transition metals missed by 0.4 eV per atom on average, and a compound carries its elements' errors in proportion.", "The states at the Fermi level are averaged over about 0.1 eV.", "The formation energy is relative to bcc V and hcp Zn.", "Our list of phases has no other structure of this formula, so none was compared."], "caution": "Some of these results are doubtful; see the notes after them.", "structure": {"cell": {"a": 11.458, "c": 2.492}, "sites": [["V", "18f", 0.0493, 0.2431, 0.6479], ["Zn", "3a", 0, 0, 0]], "relaxed_in": "r²SCAN", "before_relaxation": {"source": "a guess, made by putting other elements into another crystal's structure, and relaxing or resizing it with learned potentials", "space_group": "R-3", "cell": {"a": 11.336, "c": 2.518}, "sites": [["V", "18f", 0.0504, 0.2437, 0.6467], ["Zn", "3a", 0, 0, 0]]}}, "values": {"formation_energy_eV_per_atom": -0.021, "energy_above_hull_meV_per_atom": 6, "cohesive_energy_eV_per_atom": 4.24, "band_gap_eV": 0.0, "states_at_fermi_level_per_eV_per_atom": 1.0, "unenhanced_sommerfeld_coefficient_mJ_per_K2_per_mol_of_atoms": 2.37, "density_g_per_cm3": 6.52, "volume_Å3_per_atom": 13.49, "magnetic_order": "antiferromagnetic", "kind_of_order_is_decided_in_this_method": true, "net_moment_μB_per_formula_unit": 0.0, "dimensions_of_bonding": 3, "is_polar": false, "nearest_neighbours_Å": {"V–V": 2.49, "Zn–Zn": 2.49}, "neighbours": {"V": "12 V at 2.49 to 3.10 Å and 2 Zn at 2.70 and 3.02 Å", "Zn": "2 Zn at 2.49 Å and 12 V (6 at 2.70 and 6 at 3.02 Å)"}, "energy_above_that_mixture_meV_per_atom": 6}, "notes_on_the_results": {"notes": ["The relaxed crystal is itself among the listed phases, one built by analogy with a form of V₆Mo.", "DFT often gives a metal weak moments that the real one lacks, so this one's may not be real."]}, "run_times": {"relaxation_and_ground_state": ["The learned potential PET-OMat, first guess at the structure, which DFT may not use (7 atoms): 10 s on 4 vCPUs (AMD EPYC).", "r²SCAN single point, 6 runs (7 atoms): from 9 s (108 k-points, spin-polarised) to 56 s (625 k-points, spin-polarised, light settings) on 4 vCPUs (AMD EPYC), summing to 2.2 min.", "r²SCAN single point, 10 runs (spin-polarised): from 9 s (14 atoms, 288 k-points, light settings) to 53 s (7 atoms, 625 k-points, light settings) on 16 vCPUs (AMD EPYC), summing to 4.0 min.", "r²SCAN relaxation, 3 runs: from 11 s (7 atoms, 500 k-points, 7 steps) to 37 s (7 atoms, 500 k-points, spin-polarised, 13 steps) on 16 vCPUs (AMD EPYC), summing to 68 s.", "r²SCAN single point with band energies (14 atoms, 640 k-points, bands at 255 k-points, spin-polarised): 52 s on 16 vCPUs (AMD EPYC).", "Together these used 1.7 vCPU-hours."]}}